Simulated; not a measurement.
{"formula": "Ca4PdGa3", "space_group": "Pmm2", "property": "surface energy and work function", "of": {"face": "(0 0 1)", "terminations": ["Ca, with Ga at 0.88 Å, Ga at 2.40 Å, Ca at 3.25 Å and Ca at 5.68 Å beneath it as cut", "Ca, with Pd at 0.96 Å beneath it as cut"]}, "method": {"name": "r²SCAN on a slab", "program": "dft", "known_error": "In our r²SCAN tests, work functions were 0.2 eV too low on average and up to 0.7 (37 faces of 16 crystals), and five elements' mean surface energies within 21% of measurement; compounds' are untested."}, "notes": ["The surface stress is rough: in our test on one face of a metal, it went from 0.8 to 1.9 N/m with the mesh and the thickness.", "The cut breaks 21.8 Ca–Ca (3.83 Å), 5.5 Ca–Ga (3.21 Å) and 5.5 Ca–Pd (3.30 Å) bonds per nm², for the two new faces together.", "The slab's two sides differ, so its energy and stress are their means, and any pair of numbers is in the order of the terminations.", "The slab is bare and stoichiometric. A learned potential (PET-OMat) chose its cut and starting positions, from which r²SCAN relaxed it, with its middle held. A reconstruction may have been missed, and no other thickness was tried."], "values": {"mean_surface_energy_J_per_m2": 0.52, "work_function_eV": [2.78, 2.47], "mean_tensile_surface_stress_averaged_over_directions_N_per_m": 0.8, "outer_atoms_move_out_from_slab_middle_A": [{"Ca": -0.03}, {"Ca": -0.04}]}, "structure": {"cell": {"a": 4.231, "b": 4.333, "c": 11.168}, "sites": [["Ca", "1a", 0, 0, 0], ["Ca", "1b", 0, 0.5, 0.2911], ["Ca", "1c", 0.5, 0, 0.5081], ["Ca", "1d", 0.5, 0.5, 0.7905], ["Pd", "1a", 0, 0, 0.7046], ["Ga", "1b", 0, 0.5, 0.5888], ["Ga", "1c", 0.5, 0, 0.2153], ["Ga", "1d", 0.5, 0.5, 0.0783]], "relaxed_in": "r²SCAN", "starting_structure": "a calculated one from the Alexandria database", "slab": {"atoms": 8, "thickness_A": 11.2, "surface_cell": {"a": 4.23, "b": 4.33, "gamma": 90.0}}}, "ground_state": {"method": "r²SCAN", "program": "dft", "energy_above_hull_meV_per_atom": 26, "magnetic_order": "none"}, "notes_on_the_results": {"notes": ["Another cut of this face gives 0.53 J/m², as the mean of its two sides."]}, "run_times": {"this_property": ["The learned potential PET-OMat, first guess at the structure, which DFT may not use (8 atoms): 8 s on 4 vCPUs (AMD EPYC).", "The learned potential PET-OMat, screening and relaxations of candidate slabs, 3 runs (at most 112 atoms): from 24 s (1 face) to 3.2 min (12 faces) on 16 vCPUs (AMD EPYC), summing to 4.2 min.", "r²SCAN relaxation in a fixed cell, 4 runs (cell with vacuum): from 14 s (8 atoms, 81 k-points, 4 steps) to 2.0 min (24 atoms, 36 k-points, 6 steps) on 16 vCPUs (Intel Xeon), summing to 4.0 min.", "r²SCAN single point, 2 runs (8 atoms, 169 k-points, cell with vacuum): 39 to 43 s each on 4 vCPUs (Intel Xeon).", "r²SCAN single point, 5 runs: from 21 s (8 atoms, 1,040 k-points) to 82 s (24 atoms, 65 k-points, cell with vacuum) on 16 vCPUs (Intel Xeon), summing to 3.6 min.", "Together these used 3.3 vCPU-hours.", "These runs were for 4 cuts of its faces together."]}}